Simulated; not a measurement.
{"formula": "BaInAmO4", "space_group": "P2_1/c", "property": "orbital make-up of the electronic states", "method": {"name": "r²SCAN, with Löwdin's projections of the states", "program": "our DFT code", "known_error": "In our tests on 61 crystals, our DFT code and VASP agreed within 0.05 eV on a centre and 1 point on a share nine times in ten, but another choice of orbitals often changes a share by 10 to 60% of itself, and typically moves a centre by 0.1 eV, or by 0.3 for an early metal's d and 0.7 for a metal's p."}, "notes": ["Our DFT code projects the states on free atoms' orbitals, made orthogonal by Löwdin's method, and our own script averages over energy, so counts and shares are approximate.", "A shell's centre is the mean energy of the middle 80% of its filled states, over all its element's atoms, and its marks are the means around their 10% and 90% points. Its count includes its share of the bonds, so a formally empty shell has one too.", "What a shell has below the lowest energy that is counted, as in the 2s bands of N, O and F, is left out, so its count can be short.", "Energies are from the valence-band top, and states are counted down to −12 eV, or −17 for Ba 5p and In 5s. A shell may have gaps between its marks, so its centre is a mean and needn't be a level. Weight in a distant band can pull a mark far out, and the centre too.", "In reality the 5f states of Am are much changed by spin–orbit coupling and by correlation, which are left out, so their figures are only a rough guide.", "The shares of the highest filled and the lowest empty state are means over any states that are degenerate with them. Those within 0.3 eV can differ, since a flatter band nearby can outweigh that state.", "The rest of the states lies in shells that aren't named, such as most elements' outer s, or in no orbital, as between the atoms. Most metals' empty p shells aren't projected on, so their neighbours' counts and shares take in part of that weight.", "The empty d shell of Ba is projected on for the shares, and not for the counts.", "The d shells of Ba and Am are wide enough to take in part of the neighbours' states, so their weight in the filled states can be too high.", "These states are calculated without spin–orbit coupling, which would split Ba 5p and In 5p.", "The remaining notes are on the crystal's structure and ground state.", "Nearly all the compounds of Am from which the hull is built are copies of like elements' compounds, so a missing competing phase is likelier than usual.", "A partly filled 5f shell has several states in r²SCAN, and a calculation can end in one that is up to 0.1 eV per atom above the lowest, with another gap and another ranking of the magnetic orders. In our tests against measurement, r²SCAN bound trivalent americium too weakly, by about 0.8 eV for each Am atom, and tetravalent by 0.4. So it can make americium divalent where it really isn't.", "The ground state's moments on americium are the spins alone, without the orbital moments that spin–orbit coupling brings. In trivalent americium, the usual kind, the orbital moment cancels the spin, so americium may really have no moment.", "r²SCAN puts the filled 5f levels of americium too high and the empty ones too low, so the real gap may be much wider than r²SCAN's, as it was by 1.5 to 2 eV in our tests of three dioxides.", "r²SCAN can choose the wrong magnetic order, or give one to a crystal that really has none."], "caution": "The crystal's structure or ground state is in some doubt; see the notes after the results.", "structure": {"cell": {"a": 9.07, "b": 6.042, "c": 8.332, "beta": 103.72}, "sites": [["Ba", "4e", 0.1497, 0.2484, 0.033], ["In", "4e", 0.1692, 0.7441, 0.2933], ["Am", "4e", 0.4552, 0.7429, 0.6052], ["O", "4e", 0.0143, 0.0138, 0.2274], ["O", "4e", 0.1887, 0.6894, 0.0486], ["O", "4e", 0.3449, 0.0203, 0.8806], ["O", "4e", 0.3888, 0.5524, 0.829]], "relaxed_in": "r²SCAN", "starting_structure": "a guess, made by putting other elements into another crystal's structure, with its cell estimated from like compounds, by learned potentials and a fit to DFT's volumes"}, "values": {"filled_shells": {"Ba 5p": {"electrons_per_atom": 5.8, "centre_eV": -12.7, "lower_mark_eV": -13.0, "upper_mark_eV": -12.0}, "In 5s": {"electrons_per_atom": 0.5, "centre_eV": -6.8, "lower_mark_eV": -8.0, "upper_mark_eV": -4.6}, "In 5p": {"electrons_per_atom": 0.7, "centre_eV": -4.71, "lower_mark_eV": -5.9, "upper_mark_eV": -3.3}, "Am 6d": {"electrons_per_atom": 1.2, "centre_eV": -4.16, "lower_mark_eV": -5.7, "upper_mark_eV": -2.7}, "Am 5f": {"electrons_per_atom": 6.2, "centre_eV": -0.89, "lower_mark_eV": -2.8, "upper_mark_eV": -0.3}, "O 2p": {"electrons_per_atom": 5.0, "centre_eV": -3.56, "lower_mark_eV": -5.4, "upper_mark_eV": -2.5}}, "shares_within_0.3_eV_of_the_valence_band_top_percent": {"Am 5f": 83, "O 2p": 12, "Am 6d": 1, "Ba 5d": 1, "the rest": 2}, "shares_within_0.3_eV_of_the_conduction_band_bottom_percent": {"Am 5f": 85, "O 2p": 10, "Am 6d": 2, "Ba 5d": 1, "the rest": 2}, "shares_of_the_highest_filled_state_percent": {"Am 5f": 77, "O 2p": 20, "Am 6d": 1, "the rest": 2}, "shares_of_the_lowest_empty_state_percent": {"Am 5f": 85, "O 2p": 10, "Am 6d": 2, "Ba 5d": 1, "the rest": 1}, "other_spins_edge_below_the_valence_band_top_eV": 2.06, "other_spins_edge_above_the_conduction_band_bottom_eV": 0.86, "top_and_bottom_have_opposite_spins": false}, "ground_state": {"method": "r²SCAN", "program": "our DFT code", "energy_above_hull_meV_per_atom": 13, "magnetic_order": "ferromagnetic", "kind_of_order_is_decided_in_this_method": false}, "notes_on_the_results": {"notes": ["The highest energy at which Ba 5p holds most of the states is −12.49 eV, and the next band begins 4.45 eV above that.", "The remaining notes are on the crystal's structure and ground state.", "The magnetic order is undecided, since the lowest states are too close to rank with confidence."]}, "run_times": {"this_property": ["Our DFT code, r²SCAN single point with density of states, 2 runs (28 atoms, 80 k-points, 441-point k-mesh for the density of states, spin-polarised): 1.8 to 8.0 min each on 16 vCPUs.", "Of these, the runs added for the analysis of the shells (methods run: r²SCAN) used 2.1 vCPU-hours.", "Of these, the runs added for the analysis of the band edges (methods run: r²SCAN) used 29 vCPU-minutes.", "A calculation may also rest on runs that weren't added for it."]}}